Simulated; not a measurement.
{"formula": "CaW2B6", "space_group": "Immm", "property": "plasma frequency and Fermi velocity", "method": {"name": "r²SCAN", "program": "The DFT code and BoltzTraP2 26.3.1", "known_error": "In our tests on 28 metals, its plasma frequencies missed the measured ones by 13% in the median and were mostly too high, most of all in the magnets Fe and FeSn, at 1.7 and 2.6 times the measured."}, "notes": ["BoltzTraP2 interpolated the bands from 980 irreducible k-points. The sums over the Fermi surface are at 300 K, without spin–orbit coupling. The plasma frequency is Drude's, unscreened. All electrons are taken to have one mean free path λ, which isn't calculated. Correlations that make electrons heavier are left out."], "structure": {"cell": {"a": 3.09, "b": 7.107, "c": 8.516}, "sites": [["Ca", "2a", 0, 0, 0], ["W", "4j", 0.5, 0, 0.3468], ["B", "4h", 0, 0.1731, 0.5], ["B", "8l", 0, 0.2397, 0.3059]], "relaxed_in": "r²SCAN", "starting_structure": "a calculated one, made by putting other elements into a structure from the Materials Project or the Crystallography Open Database and relaxing it with the learned potential PET-OMat"}, "values": {"plasma_frequency_eV": 4.6, "rms_fermi_velocity_1e5_m_per_s": 5.41, "resistivity_times_mean_free_path_1e-16_ohm_m2": 13.4, "lowest_plasma_frequency_eV": 4.11, "highest_plasma_frequency_eV": 5.15, "resistivity_times_mean_free_path_along_best_axis_1e-16_ohm_m2": 10.6, "resistivity_times_mean_free_path_along_worst_axis_1e-16_ohm_m2": 15.5}, "ground_state": {"method": "r²SCAN", "program": "dft", "energy_above_hull_meV_per_atom": 42, "magnetic_order": "none"}, "notes_on_the_results": {"notes": ["The plasma frequency is 5.15 eV along b, 4.49 along c and 4.11 along a, with a root mean square of 4.60. On their own k-mesh, these sums have 0.29 states per eV and atom at the Fermi level.", "The resistivity times λ is 10.6 × 10⁻¹⁶ Ω m² along b, 15.4 along c and 15.5 along a, with a harmonic mean of 13.4."]}, "run_times": {"this_property": ["r²SCAN single point with band energies, 5 runs (9 atoms, 640 k-points): from 7 s (bands at 372 k-points) to 11 s (bands at 980 k-points) on 16 vCPUs (AMD EPYC), summing to 46 s.", "BoltzTraP2, band interpolation and Boltzmann transport, 3 runs (9 atoms, 3 bands): from 5 s (154 irreducible k-points) to 9 s (980 irreducible k-points) on 4 vCPUs (AMD EPYC), summing to 20 s.", "Together these used 14 vCPU-minutes."]}}